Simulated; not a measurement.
{"formula": "MnTiVSe4", "space_group": "Cm", "property": "infrared spectrum", "method": {"name": "r²SCAN+U (U = 1.7 eV on Mn, 1.4 eV on Ti and 1 eV on V), from the harmonic vibrations at Γ and the Born charges, with those charges from Berry phases, and with the electronic permittivity in PBEsol+U (U = 3.9 eV on Mn and 2.4 eV on V)", "program": "dft", "known_error": "In our tests of r²SCAN on 200 measured infrared and Raman lines of 41 crystals, half of the frequencies were within 1.6% and nine in ten within 7%, soft ones worst, but no intensity was compared with a measurement; none of those tests was on a magnet or was in r²SCAN+U."}, "notes": ["By symmetry, the optical modes are 12A′ + 6A″, seen in both Raman and infrared spectra.", "Only a few kinds of bond are examined in naming a mode's motion, so it may also stretch others.", "The magnetic order has less symmetry than the atoms, and the modes are averaged over its domains, so any splitting that it causes is left out.", "The lines are at their harmonic, transverse frequencies. Stability away from Γ wasn't calculated. Intensities are areas, averaged over directions and for a mole of the formula as it's written. A relative one has the largest as 100. Brackets give the direction of the field that is absorbed. Only the main shares of the kinetic energy are given.", "The remaining notes are on the crystal's structure and ground state.", "r²SCAN can choose the wrong magnetic order, or give one to a crystal that really has none."], "caution": "Some of these results are doubtful; see the notes after them.", "structure": {"cell": {"a": 13.708, "b": 3.642, "c": 6.355, "beta": 116}, "sites": [["Mn", "2a", 0, 0, 0], ["Ti", "2a", 0.259, 0, 0.294], ["V", "2a", 0.7516, 0, 0.7144], ["Se", "2a", 0.1247, 0, 0.4533], ["Se", "2a", 0.3674, 0, 0.0229], ["Se", "2a", 0.6435, 0, 0.9753], ["Se", "2a", 0.8863, 0, 0.5362]], "relaxed_in": "r²SCAN", "starting_structure": "a calculated one from the Open Quantum Materials Database"}, "values": {"infrared_active_lines": 18, "strongest_line_cm-1": 159, "its_intensity_km_per_mol": 525, "total_intensity_km_per_mol": 2967, "highest_polar_longitudinal_frequency_cm-1": 315, "lines": [{"frequency_cm-1": 76, "symmetry": "A″ (∥ b)", "relative_intensity": 35, "raman_active": true, "kinetic_energy": "Se 43%, Ti 36%"}, {"frequency_cm-1": 105, "symmetry": "A″ (∥ b)", "relative_intensity": 2, "raman_active": true, "kinetic_energy": "Se 45%, Mn 42%"}, {"frequency_cm-1": 107, "symmetry": "A′ (⊥ b)", "relative_intensity": 0, "raman_active": true, "kinetic_energy": "Se 79%"}, {"frequency_cm-1": 118, "symmetry": "A′ (⊥ b)", "relative_intensity": 6, "raman_active": true, "kinetic_energy": "Mn 45%, Se 45%"}, {"frequency_cm-1": 122, "symmetry": "A″ (∥ b)", "relative_intensity": 98, "raman_active": true, "kinetic_energy": "Se 79%", "motion": "stretches Ti–Se"}, {"frequency_cm-1": 129, "symmetry": "A′ (⊥ b)", "relative_intensity": 9, "raman_active": true, "kinetic_energy": "Se 76%"}, {"frequency_cm-1": 140, "symmetry": "A′ (⊥ b)", "relative_intensity": 15, "raman_active": true, "kinetic_energy": "Se 60%, Mn 36%"}, {"frequency_cm-1": 158, "symmetry": "A′ (⊥ b)", "relative_intensity": 40, "raman_active": true, "kinetic_energy": "Se 48%, Mn 47%"}, {"frequency_cm-1": 159, "symmetry": "A″ (∥ b)", "relative_intensity": 100, "raman_active": true, "kinetic_energy": "Se 72%, Mn 16%"}, {"frequency_cm-1": 166, "symmetry": "A′ (⊥ b)", "relative_intensity": 11, "raman_active": true, "kinetic_energy": "Se 81%"}, {"frequency_cm-1": 173, "symmetry": "A″ (∥ b)", "relative_intensity": 68, "raman_active": true, "kinetic_energy": "Se 63%, Ti 31%", "motion": "stretches Ti–Se"}, {"frequency_cm-1": 190, "symmetry": "A′ (⊥ b)", "relative_intensity": 7, "raman_active": true, "kinetic_energy": "Se 84%"}, {"frequency_cm-1": 201, "symmetry": "A′ (⊥ b)", "relative_intensity": 25, "raman_active": true, "kinetic_energy": "Se 80%, Mn 17%"}, {"frequency_cm-1": 228, "symmetry": "A′ (⊥ b)", "relative_intensity": 28, "raman_active": true, "kinetic_energy": "V 59%, Se 31%", "motion": "stretches V–Se"}, {"frequency_cm-1": 229, "symmetry": "A″ (∥ b)", "relative_intensity": 21, "raman_active": true, "kinetic_energy": "V 65%, Se 32%", "motion": "stretches V–Se"}, {"frequency_cm-1": 236, "symmetry": "A′ (⊥ b)", "relative_intensity": 22, "raman_active": true, "kinetic_energy": "V 44%, Se 37%, Ti 16%", "motion": "stretches V–Se"}, {"frequency_cm-1": 265, "symmetry": "A′ (⊥ b)", "relative_intensity": 53, "raman_active": true, "kinetic_energy": "Ti 62%, Se 22%, V 16%", "motion": "stretches Ti–Se"}, {"frequency_cm-1": 309, "symmetry": "A′ (⊥ b)", "relative_intensity": 24, "raman_active": true, "kinetic_energy": "Ti 57%, Se 23%, V 17%", "motion": "stretches Ti–Se"}]}, "ground_state": {"method": "r²SCAN", "program": "dft", "energy_above_hull_meV_per_atom": 0, "magnetic_order": "antiferromagnetic"}, "notes_on_the_results": {"notes": ["In r²SCAN the gap is under 0.3 eV, so the crystal was relaxed again in r²SCAN+U, with a U of 1.7 eV on Mn, 1.4 eV on Ti and 1 eV on V. These results are for that crystal, and the structure that is given is the one from which it began. The new cell is 3.6% larger, and its gap on the k-mesh is 0.62 eV. HSE06 gave no electronic permittivity. The response to a field didn't converge with the k-points of our usual mesh, and no finer one was run. So PBEsol stood in for HSE06, with a U of 3.9 eV on Mn and 2.4 eV on V. In our tests PBEsol+U's value was 8 to 34% above HSE06's in seven magnets, and 81% in one with a narrow gap, so it doesn't compare well with another crystal's in HSE06.", "The second strongest line, at 122 cm⁻¹, is 98% as strong as the strongest, so a small error could make them change places.", "The Born charges, as means over directions and each element's atoms, are 2.79 for Mn, 4.99 for Ti, 0.15 for V and −1.98 for Se. A line's dipole needn't follow from the mean Born charges, since their principal values run from 1.75 to 4.07 for Mn, from 2.91 to 7.70 for Ti, from −0.20 to 0.65 for V and from −3.80 to −0.37 for Se.", "The remaining notes are on the crystal's structure and ground state.", "In its magnetic order, a distortion shifts atoms by up to 0.01 Å, which is averaged out in the structure that is given.", "Calculated moments can open a gap as narrow as this crystal's in one that is really a metal, as r²SCAN's do in TaSe₂, though a real gap may also be wider."]}, "run_times": {"this_property": ["r²SCAN+U single point, 3 runs (14 atoms, spin-polarised): from 16 s (48 k-points) to 37 s (144 k-points) on 16 vCPUs, summing to 84 s.", "r²SCAN+U relaxation (14 atoms, 64 k-points, spin-polarised, 7 steps): 31 s on 16 vCPUs (AMD EPYC).", "r²SCAN+U single point with band energies, 3 runs (14 atoms, 150 k-points, spin-polarised): from 32 s (bands at 15 k-points) to 99 s (bands at 259 k-points) on 16 vCPUs (AMD EPYC), summing to 3.1 min.", "r²SCAN+U finite-difference Γ-point phonons with their ground state (14 atoms, 150 k-points, spin-polarised): 22 min on 16 vCPUs (AMD EPYC).", "r²SCAN+U single point with Berry-phase polarisation, 43 runs (14 atoms, 180 k-points, spin-polarised): 43 to 99 s each on 16 vCPUs, summing to 53 min.", "HSE06 single point (14 atoms, 36 k-points, spin-polarised): 64 s on 16 vCPUs (AMD EPYC).", "HSE06 DFPT permittivity and Born charges with their ground state (14 atoms, 36 k-points, spin-polarised): 64 min on 32 vCPUs (AMD EPYC).", "PBEsol+U single point, 8 runs (14 atoms, spin-polarised): from 12 s (18 k-points, light settings) to 41 s (36 k-points) on 4 vCPUs, summing to 3.3 min.", "PBEsol+U single point (14 atoms, 150 k-points, spin-polarised): 30 s on 16 vCPUs (AMD EPYC).", "PBEsol+U search for the lowest filling of the orbitals, 2 runs (14 atoms, 8 k-points, spin-polarised, light settings): 10 to 13 s each on 4 vCPUs (AMD EPYC).", "PBEsol+U single point with band energies, 2 runs (14 atoms, 150 k-points, spin-polarised): 64 s (bands at 75 k-points) and 1.7 min (bands at 259 k-points) on 16 vCPUs (AMD EPYC).", "PBEsol+U DFPT permittivity and Born charges with their ground state (14 atoms, 150 k-points, 270-point k-mesh for the density and further k-points of its own for the field's response, spin-polarised): 14 min on 32 vCPUs (Intel Xeon).", "Together these used 64 vCPU-hours."]}}